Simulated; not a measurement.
{"material": "amorphous In₅₁Zn₂₂Sn₁₈Hf₉ oxide", "nominal_atomic_percent": {"Hf": 3.56, "In": 20.2, "O": 60.4, "Sn": 7.13, "Zn": 8.71}, "how_its_cells_were_made": "The learned potential PET-MAD-S 1.6 cooled 6 melts of about 99 atoms (starting temperature 3000 to 3800 K) at 66 to 220 K/ps, with its pressure corrected to DFT's, to 45% of their starting temperature, and then to 300 K in a few ps. VASP, in r²SCAN+rVV10 without spin, then relaxed each glass's atoms and volume at 0 K. Springs kept the hot anions from pairing. So fast a quench leaves more disorder than a real glass has, and the composition may really crystallise or unmix.", "cell": "Number 5 of 6. One cell's values scatter about the glass's.", "atoms_in_the_cell": {"Hf": 4, "In": 20, "O": 60, "Sn": 7, "Zn": 8}, "structure": {"method": "A learned potential's quench, last relaxed in r²SCAN+rVV10 by our DFT code.", "cubic_cell_side_angstrom": 10.826, "positions_angstrom": {"Hf": [[8.88, 6.02, 0.41], [10.73, 8.28, 8.11], [2.15, 1.87, 8.85], [9.88, 5.7, 5.99]], "In": [[5.42, 8.93, 1.13], [3.17, 7.33, 2.97], [6.93, 9.8, 4.9], [6.38, 1.08, 1.97], [6.8, 6.71, 3.63], [8.56, 3.57, 3.68], [7.66, 2.52, 9.77], [0.94, 7.37, 0.25], [10.81, 5.98, 3.08], [1.35, 2.6, 3.91], [9.69, 0.71, 4.08], [9.78, 1.2, 6.88], [2.89, 4.68, 0.7], [8.89, 9.37, 2.06], [7.84, 6.44, 8.32], [10.33, 0.56, 9.97], [0.53, 4.87, 8.97], [3.12, 1.62, 1.18], [4.05, 6.69, 9.02], [5.12, 1.47, 6.86]], "O": [[4.45, 8.4, 10.12], [9.54, 4.61, 2.12], [6.07, 2.41, 0.36], [0.82, 6.09, 7.17], [6.0, 2.6, 5.37], [8.55, 5.52, 4.5], [10.52, 9.76, 3.39], [3.24, 2.91, 10.35], [6.74, 3.29, 2.76], [4.29, 10.7, 0.77], [0.06, 7.13, 4.75], [2.07, 0.68, 2.86], [0.46, 2.65, 9.94], [9.06, 1.9, 0.49], [0.74, 9.11, 6.47], [5.61, 5.28, 4.74], [3.58, 7.91, 7.16], [8.91, 10.38, 5.73], [2.21, 5.94, 9.97], [5.08, 7.31, 2.3], [8.71, 4.75, 7.4], [5.48, 10.11, 3.22], [8.83, 2.56, 5.51], [4.84, 5.08, 10.32], [4.43, 4.44, 2.14], [9.5, 9.59, 8.83], [2.73, 8.96, 4.11], [6.33, 2.86, 8.15], [10.32, 9.96, 0.66], [5.99, 10.44, 6.69], [1.46, 8.6, 9.39], [10.27, 2.34, 2.95], [10.0, 7.34, 1.55], [3.39, 0.0, 8.57], [7.68, 7.37, 10.19], [0.69, 0.67, 8.02], [2.97, 6.31, 4.99], [1.28, 3.49, 7.61], [8.83, 1.35, 8.63], [9.19, 7.41, 6.9], [5.88, 7.92, 5.16], [10.13, 6.76, 9.45], [10.67, 4.93, 0.09], [3.47, 0.3, 5.75], [7.88, 0.33, 3.16], [0.53, 1.25, 5.34], [7.22, 9.91, 0.72], [1.76, 0.55, 10.64], [5.89, 6.56, 7.83], [1.66, 3.23, 1.8], [8.09, 8.38, 3.71], [2.27, 8.75, 1.2], [4.47, 1.74, 2.95], [0.51, 4.49, 4.86], [7.74, 4.53, 10.38], [3.07, 3.43, 4.81], [7.25, 5.92, 1.73], [3.77, 5.19, 7.35], [3.63, 2.53, 7.69], [1.78, 6.13, 1.98]], "Sn": [[3.68, 10.71, 3.82], [2.18, 4.68, 6.2], [2.94, 9.76, 10.24], [6.14, 4.41, 0.97], [4.8, 6.57, 6.11], [4.95, 3.52, 3.94], [10.56, 3.12, 1.0]], "Zn": [[1.65, 0.01, 6.38], [7.41, 3.41, 6.6], [1.0, 10.03, 2.0], [4.67, 3.73, 8.85], [1.97, 7.89, 5.68], [9.9, 8.77, 5.04], [8.12, 9.22, 10.0], [4.31, 9.65, 7.23]]}}, "density": {"method": "The volume that VASP's r²SCAN+rVV10 gave after the learned potential's quench.", "known_error": "It was 4% from the measured density (root mean square) in 45 oxide glasses and dense films.", "g_per_cm3": 6.97}, "thermal_conductivity": {"method": "Calculated by the harmonic theory of Allen and Feldman, in r²SCAN+rVV10 without spin, by our plane-wave PAW DFT code. That relaxed the cell's atoms again at its volume, to 0.003 eV/Å, and found its force constants by perturbation theory, at 500 eV and Γ. They were interpolated to 4×4×4 wavevectors, with the long-ranged forces of the Born charges. A mode's diffusivity sums its couplings to the others by the heat flux, and we gave that sum's delta function a Gaussian's standard deviation of 1 meV, which is four spacings of the lower half of the modes. The modes have Bose–Einstein statistics, and the structure is frozen at every temperature. Anharmonicity, the long free paths of sound waves, any electrons' heat and a film's interfaces are left out.", "known_error": "It usually reads low, and it failed its check on films. For about 55 bulk oxide glasses at room temperature, it gave a median 0.8 of the measured value, and 0.65 to 1.1 for eight in ten. About a quarter of those were measured as diffusivities, which we multiplied by our own heat capacities. For 19 oxide and nitride films the median was 0.8 too, but that range was 0.5 to 1.6, and it predicted the changes between one laboratory's films no better than assuming none. In–Zn and In–Ga–Zn oxides read 0.45 to 0.75, and no oxide of Hf or Zr could be checked. Other temperatures are nearly unchecked, and the cold values can be much lower still, as Si₃N₄'s was at 100 K.", "cautions": ["Some of these results are doubtful; see the notes after them."], "at_300_k_w_per_m_k": 0.785, "along_x_y_and_z_at_300_k_w_per_m_k": [0.774, 0.75, 0.832], "by_temperature_w_per_m_k": {"100 K": 0.433, "150 K": 0.573, "200 K": 0.671, "250 K": 0.739, "300 K": 0.785, "400 K": 0.841, "500 K": 0.872, "600 K": 0.889}, "notes_on_the_results": {"cautions": ["In this cell, the Bragg reflections are near or over our limit for a glass, so there may be some crystalline order."]}}, "dielectric_response": {"method": "Perturbation theory in r²SCAN+rVV10 by our DFT code, on a shifted 2×2×2 mesh, with the ions' part from the harmonic modes at Γ. One soft mode can dominate that part in a cell.", "known_error": "These weren't themselves checked against measurements. In 356 oxide cells both constants were a median 2% above those of a method in VASP, whose static constant erred by about 25% against measured oxides. That one was 1.6 to 1.8 times too high for five of nine films with much La or Zr, and only 0.4 to 0.6 of the four highest measured constants, those of Nb₂O₅, SrTa₂O₆, LaLuO₃ and a bismuth borate.", "electronic_dielectric_constant": 4.35, "static_dielectric_constant": 16.3, "mean_born_charges_e": {"Hf": 4.87, "In": 3.3, "O": -2.19, "Sn": 4.04, "Zn": 2.19}}, "notes_on_the_results": {"remarks": ["1 of the 6 melts showed Bragg peaks at first, and ended amorphous only when cooled again, faster."]}, "run_times": ["r²SCAN+rVV10 relaxation, perturbation theory with a field and Allen–Feldman sums in our DFT code (99 atoms): 726 s on 16 vCPUs (AMD EPYC)."]}